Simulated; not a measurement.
{"formula": "PdPt14Al", "space_group": "Amm2", "property": "orbital make-up of the electronic states", "method": {"name": "r²SCAN, with Löwdin's projections of the states", "program": "our DFT code", "known_error": "In our tests on 61 crystals, our DFT code and VASP agreed within 0.05 eV on a centre and 1 point on a share nine times in ten, but another choice of orbitals often changes a share by 10 to 60% of itself, and typically moves a centre by 0.1 eV, or by 0.3 for an early metal's d and 0.7 for a metal's p."}, "notes": ["Our DFT code projects the states on free atoms' orbitals, made orthogonal by Löwdin's method, and our own script averages over energy, so counts and shares are approximate.", "A shell's centre is the mean energy of the middle 80% of its filled states, over all its element's atoms, and its marks are the means around their 10% and 90% points. Its count includes its share of the bonds, so a formally empty shell has one too.", "Energies are from the Fermi level, and states are counted down to −12 eV, or −17 for Al 3p. A shell may have gaps between its marks, so its centre is a mean and needn't be a level. Weight in a distant band can pull a mark far out, and the centre too.", "Densities of states are of both spins, and are converged to about 5%, except beside narrow peaks and in dips. Those at the Fermi level are averaged over about 0.1 eV, so beside a steep edge they take in its tail.", "The rest of the states lies in shells that aren't named, such as most elements' outer s, or in no orbital, as between the atoms. Most metals' empty p shells aren't projected on, so their neighbours' counts and shares take in part of that weight.", "These states are calculated without spin–orbit coupling, which would split Pt 5d."], "structure": {"cell": {"a": 9.229, "b": 5.504, "c": 9.563}, "sites": [["Pd", "2a", 0, 0, 0], ["Pt", "2b", 0.5, 0, 0.1781], ["Pt", "2b", 0.5, 0, 0.677], ["Pt", "4c", 0.2411, 0, 0.3421], ["Pt", "4c", 0.2499, 0, 0.8399], ["Pt", "4d", 0, 0.2478, 0.7511], ["Pt", "4e", 0.5, 0.2495, 0.4277], ["Pt", "8f", 0.2443, 0.2486, 0.5895], ["Al", "2a", 0, 0, 0.5053]], "relaxed_in": "r²SCAN", "starting_structure": "a calculated one from the Alexandria database"}, "values": {"filled_shells": {"Pd 4d": {"electrons_per_atom": 9.3, "centre_eV": -3.02, "lower_mark_eV": -5.7, "upper_mark_eV": -0.7}, "Pt 5d": {"electrons_per_atom": 8.9, "centre_eV": -3.4, "lower_mark_eV": -6.1, "upper_mark_eV": -0.6}, "Al 3p": {"electrons_per_atom": 2.1, "centre_eV": -4.86, "lower_mark_eV": -7.6, "upper_mark_eV": -1.7}}, "states_at_the_fermi_level_per_eV_per_atom": 1.53, "mean_states_per_eV_per_atom_in_ranges_from_the_fermi_level": {"−1.5 to 0 eV": 1.25, "−0.3 to 0 eV": 1.5, "0 to 0.3 eV": 1.21, "0 to 1.5 eV": 0.52}, "shares_at_the_fermi_level_percent": {"Pt 5d": 89, "Pd 4d": 6, "Al 3p": 1, "the rest": 5}, "states_at_the_fermi_level_per_eV_per_atom_of_its_element": {"Pd 4d": 1.36, "Pt 5d": 1.56, "Al 3p": 0.15}}, "ground_state": {"method": "r²SCAN", "program": "our DFT code", "energy_above_hull_meV_per_atom": 45, "magnetic_order": "none"}, "notes_on_the_results": {"notes": ["Within 1.5 eV of the Fermi level the density of states, per eV and atom and averaged over about 0.1 eV, is highest (1.53) at the Fermi level. Within 1.5 eV of the Fermi level it is lowest (0.29) at the upper end of that range."]}, "run_times": {"this_property": ["Our DFT code, r²SCAN single point with density of states (16 atoms, 256 k-points, 1,372-point k-mesh for the density of states): 1.9 min on 16 vCPUs (Intel Xeon)."]}}